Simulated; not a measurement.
{"material": "amorphous SiO₂/largely crystalline HfO₂ with an oxide layer of 75% Th and 25% B", "family": "dipole layers between amorphous silica and largely crystalline hafnia", "design": {"dopant": "B", "codopant": "Th", "share": 75}, "added_cations_1e14_per_cm2": {"B": 1.81, "Th": 5.44}, "method": "Learned potentials made this structure. NEP89 quenched the two films, and PET-MAD relaxed them, and then, with every mass set to 25 u, melted the middle of the stack at 5000 K, held it at 3200 K for 4.5 ps, cooled it to 1400 K in 9 ps and then to 100 K, and relaxed it. r²SCAN at 500 eV (PAW, Γ point, dipole correction) then relaxed it for up to 12 steps, towards 0.12 eV/Å. Atoms tagged 0 stayed where the potentials put them, and those tagged 2 moved as one body. The undoped stacks' and crystalline oxides' values were calculated beforehand in the DFT code, with the same PAW files. A threshold shift is the vacuum step of a blank, which is the same stack with a layer of HfO₂, less this stack's.", "check_against_measurements": "This method missed its check: for six elements, differences between mean shifts were 0.32 V off, where 0.25 was allowed and predicting no change gives 0.44. That supports a large change's direction, and not its size. The other quantities are unchecked. No measured shift was compared for B. No measured shift was compared for Th.", "limits": "There is no silicon channel, gate metal or fixed charge, and the layer was put at the interface by hand. The potentials have no explicit long-range electrostatics. PET-MAD's energies favour large dipoles more than r²SCAN's do, so it probably exaggerates differences between layers. The slab's free faces can set its gap. The melt's height is fixed by an assumed volume for each oxide, which the added thickness mostly repeats.", "note": "This is one small glass. Its step scatters from glass to glass by 0.6 to 1.2 V, depending on the layer, so only the mean of many is a prediction. A state's shares are as the DFT code divides it among the atoms, and another division would give other shares.", "zero_of_the_shifts": "The blank only adds HfO₂ to HfO₂, which should shift nothing, yet its vacuum step lies 0.26 ± 0.05 V from that of the stack with no layer, for an unknown cause. So the zero of these shifts is unsure by about that much, and those from the blank were mostly more negative than the measured ones.", "threshold_shift_of_all_cells_V": {"mean": -0.376, "standard_error": 0.064, "cells": 128, "mean_from_the_stack_with_no_layer": -0.111}, "r2SCAN": {"vacuum_step_hafnia_less_silica_eV": -1.651, "slab_gap_eV": 4.382, "highest_filled_state_shares": {"O": 0.93, "Si": 0.02, "Hf": 0.0, "B": 0.0, "Th": 0.04}, "lowest_empty_state_shares": {"O": 0.42, "Si": 0.0, "Hf": 0.5, "B": 0.01, "Th": 0.08}, "threshold_shift_V": 0.066, "largest_force_left_eV_per_angstrom": 0.074, "dopants": {"B": {"effective_coordination_number": 2.97, "oxygen_bond_angstrom": 1.364, "share_of_its_oxygens_on_Si": 0.5, "share_of_its_oxygens_on_Hf": 0.33}, "Th": {"effective_coordination_number": 5.53, "oxygen_bond_angstrom": 2.349, "share_of_its_oxygens_on_Si": 0.5, "share_of_its_oxygens_on_Hf": 0.5}}, "Si_O_Si_bridges": 40, "oxygens_on_one_Si": 16, "O_O_bonds": 0}, "structure_from_the_learned_potentials": {"cell_angstrom": [10.5, 10.5, 29.0], "elements": "O O Si O O O O Si O O O Si O O O Si O Si Si O O O O O O O Si O Si Si O O O Si O O Si O Si O Si O O O O Si O O Si O Si O O O O Si O O Si O O Si Si O O Si Si O Si Si O O O Hf O Hf O Hf Hf Hf Hf Hf O O O O O Hf O O O O O O O Hf O Hf O Hf O Hf O O Hf O Hf O Hf O O O Hf O O O O Hf O O O O O Hf O Hf Hf O O O Hf O Hf O O O O Hf O Hf O O O O B B O O O Th O O O Th O O O O O O Th O O Th O Th Th", "tags": "01110110011110011111010011011001010100000110011000001100011110110000110111122212122222121112121122212221112212111122212212121121121111112222212111111111111111111111111", "positions_angstrom": [[8.967, 6.445, 8.094], [4.015, 3.931, 16.401], [10.486, 6.941, 14.5], [5.094, 6.747, 9.659], [9.405, 0.626, 7.98], [6.143, 5.742, 11.884], [9.399, 4.894, 10.268], [9.169, 3.607, 6.225], [5.308, 5.463, 5.266], [2.798, 4.674, 12.674], [5.881, 0.92, 11.16], [6.183, 6.993, 10.83], [0.764, 3.718, 14.472], [7.286, 8.563, 7.857], [1.901, 3.538, 7.507], [9.091, 1.093, 12.137], [8.868, 0.683, 10.572], [2.033, 4.329, 8.903], [9.779, 10.466, 9.433], [2.8, 9.256, 9.433], [4.008, 9.13, 7.346], [3.604, 4.75, 9.057], [6.119, 5.39, 7.699], [0.86, 5.498, 8.767], [3.242, 0.433, 11.19], [5.618, 10.413, 13.331], [3.455, 10.267, 8.342], [5.227, 5.505, 14.445], [2.085, 9.906, 10.718], [6.698, 5.622, 6.147], [3.082, 10.198, 5.184], [0.761, 0.11, 10.102], [2.336, 0.606, 7.518], [7.781, 7.9, 15.236], [7.866, 4.524, 5.8], [0.291, 5.992, 15.781], [9.377, 0.523, 6.353], [7.292, 7.122, 5.791], [1.704, 3.716, 5.904], [3.676, 7.601, 5.051], [1.979, 0.696, 5.923], [10.118, 0.184, 12.979], [5.717, 8.32, 11.67], [3.804, 6.419, 7.231], [4.608, 0.813, 8.865], [2.342, 8.748, 13.518], [4.047, 2.771, 10.875], [8.884, 2.026, 5.9], [8.414, 7.812, 8.768], [9.402, 3.874, 7.81], [4.685, 5.792, 8.422], [0.396, 0.261, 5.775], [8.628, 1.617, 15.415], [7.472, 9.001, 16.395], [2.661, 4.949, 5.341], [9.754, 5.168, 8.715], [0.123, 4.007, 5.542], [9.769, 2.564, 12.441], [3.612, 3.262, 12.394], [7.519, 4.331, 13.64], [7.608, 7.337, 10.136], [7.172, 8.71, 6.223], [6.03, 4.774, 13.21], [1.556, 3.536, 10.221], [8.358, 9.813, 5.854], [4.127, 9.036, 5.73], [3.829, 6.07, 5.648], [2.122, 2.226, 5.347], [5.436, 8.77, 13.191], [4.451, 1.26, 10.479], [5.762, 9.239, 5.557], [9.549, 8.861, 9.231], [0.372, 7.006, 20.218], [7.286, 3.291, 18.543], [8.405, 1.59, 17.791], [3.882, 9.465, 22.414], [0.381, 5.584, 23.894], [2.13, 1.628, 23.518], [5.723, 5.523, 16.456], [7.378, 4.221, 22.424], [5.635, 5.988, 19.873], [2.131, 6.88, 23.522], [9.121, 5.631, 21.943], [7.383, 8.029, 23.949], [9.118, 0.38, 21.931], [0.38, 8.026, 23.945], [3.875, 9.811, 20.133], [0.38, 4.218, 22.42], [7.409, 9.702, 20.284], [9.21, 9.699, 18.394], [7.342, 1.794, 20.012], [5.633, 8.35, 22.134], [7.393, 4.5, 20.237], [2.129, 5.63, 21.939], [3.934, 7.041, 19.776], [0.351, 8.436, 18.772], [7.378, 2.776, 23.947], [7.38, 9.467, 22.415], [9.127, 3.104, 22.131], [9.159, 5.808, 19.818], [9.13, 8.35, 22.131], [0.379, 9.466, 22.416], [7.375, 0.334, 23.889], [0.406, 4.484, 20.244], [7.531, 8.434, 18.571], [0.402, 9.764, 20.336], [9.126, 1.63, 23.517], [5.629, 3.104, 22.133], [2.168, 0.6, 19.751], [5.632, 5.633, 21.941], [2.213, 2.051, 18.221], [5.59, 4.588, 18.393], [0.544, 3.269, 18.534], [1.897, 9.809, 18.224], [3.882, 0.331, 23.888], [2.132, 3.101, 22.128], [0.381, 2.774, 23.94], [9.029, 0.583, 19.834], [5.628, 0.381, 21.929], [3.881, 8.025, 23.945], [9.167, 4.27, 18.315], [2.131, 8.351, 22.13], [9.202, 7.188, 18.284], [5.632, 6.88, 23.527], [7.582, 6.366, 15.749], [3.826, 3.286, 18.483], [5.628, 1.627, 23.518], [5.935, 9.864, 18.27], [7.399, 7.024, 20.078], [0.372, 0.333, 23.887], [5.577, 0.645, 19.839], [0.218, 1.742, 19.78], [2.156, 5.943, 19.795], [5.966, 7.088, 17.948], [9.903, 5.909, 13.389], [3.826, 4.51, 20.232], [7.377, 5.584, 23.905], [9.129, 6.881, 23.527], [3.877, 2.773, 23.947], [3.88, 4.217, 22.421], [2.127, 0.378, 21.935], [2.103, 4.576, 18.241], [3.88, 5.583, 23.896], [3.894, 6.629, 16.34], [6.362, 0.654, 12.395], [9.159, 1.778, 16.642], [1.851, 8.911, 11.966], [2.681, 2.191, 13.202], [1.97, 9.97, 14.468], [2.676, 5.158, 15.138], [9.345, 8.075, 14.762], [4.479, 10.007, 16.122], [1.516, 7.406, 14.065], [0.354, 4.422, 11.843], [6.635, 8.177, 14.11], [7.109, 3.885, 16.517], [5.588, 1.975, 18.029], [3.929, 1.824, 19.992], [5.121, 3.426, 13.023], [1.883, 7.243, 18.19], [8.99, 4.34, 15.222], [10.407, 2.364, 16.715], [7.594, 1.032, 12.793], [0.908, 1.409, 14.312], [3.925, 8.344, 13.598], [3.828, 8.496, 17.806], [6.241, 0.526, 16.223]]}, "structure_after_r2SCAN": {"cell_angstrom": [10.5, 10.5, 29.0], "elements": "O O Si O O O O Si O O O Si O O O Si O Si Si O O O O O O O Si O Si Si O O O Si O O Si O Si O Si O O O O Si O O Si O Si O O O O Si O O Si O O Si Si O O Si Si O Si Si O O O Hf O Hf O Hf Hf Hf Hf Hf O O O O O Hf O O O O O O O Hf O Hf O Hf O Hf O O Hf O Hf O Hf O O O Hf O O O O Hf O O O O O Hf O Hf Hf O O O Hf O Hf O O O O Hf O Hf O O O O B B O O O Th O O O Th O O O O O O Th O O Th O Th Th", "tags": "01110110011110011111010011011001010100000110011000001100011110110000110111122212122222121112121122212221112212111122212212121121121111112222212111111111111111111111111", "positions_angstrom": [[8.967, 6.445, 8.094], [4.101, 4.097, 16.214], [10.538, 7.095, 14.369], [5.078, 6.819, 9.594], [9.405, 0.626, 7.98], [6.144, 5.794, 11.755], [9.37, 4.905, 10.254], [9.169, 3.607, 6.225], [5.308, 5.463, 5.266], [2.838, 4.78, 12.586], [5.897, 1.015, 11.094], [6.166, 7.07, 10.756], [0.72, 3.849, 14.283], [7.286, 8.563, 7.857], [1.901, 3.538, 7.507], [9.103, 1.084, 12.079], [8.834, 0.621, 10.543], [2.037, 4.332, 8.894], [9.78, 10.447, 9.41], [2.8, 9.271, 9.438], [4.008, 9.13, 7.346], [3.603, 4.764, 9.062], [6.119, 5.39, 7.699], [0.86, 5.498, 8.767], [3.23, 0.508, 11.164], [5.635, 10.507, 13.244], [3.455, 10.267, 8.342], [5.304, 5.649, 14.276], [2.084, 9.968, 10.689], [6.698, 5.622, 6.147], [3.082, 10.198, 5.184], [0.755, 0.156, 10.077], [2.336, 0.606, 7.518], [7.846, 8.063, 15.06], [7.866, 4.524, 5.8], [0.308, 6.124, 15.646], [9.377, 0.523, 6.353], [7.292, 7.122, 5.791], [1.704, 3.716, 5.904], [3.676, 7.601, 5.051], [1.979, 0.696, 5.923], [10.087, 0.155, 12.946], [5.679, 8.412, 11.554], [3.804, 6.419, 7.231], [4.608, 0.813, 8.865], [2.398, 8.874, 13.465], [4.063, 2.84, 10.818], [8.884, 2.026, 5.9], [8.414, 7.812, 8.768], [9.402, 3.874, 7.81], [4.685, 5.792, 8.422], [0.396, 0.261, 5.775], [8.734, 1.688, 15.239], [7.524, 9.193, 16.177], [2.661, 4.949, 5.341], [9.754, 5.168, 8.715], [0.123, 4.007, 5.542], [9.864, 2.519, 12.318], [3.647, 3.358, 12.328], [7.59, 4.429, 13.494], [7.622, 7.379, 10.135], [7.172, 8.71, 6.223], [6.091, 4.856, 13.082], [1.572, 3.521, 10.2], [8.358, 9.813, 5.854], [4.127, 9.036, 5.73], [3.829, 6.07, 5.648], [2.122, 2.226, 5.347], [5.466, 8.871, 13.076], [4.448, 1.322, 10.442], [5.762, 9.239, 5.557], [9.583, 8.842, 9.202], [0.436, 7.239, 19.969], [7.342, 3.499, 18.333], [8.456, 1.789, 17.596], [3.953, 9.709, 22.163], [0.452, 5.828, 23.643], [2.2, 1.872, 23.266], [5.752, 5.711, 16.257], [7.449, 4.465, 22.173], [5.709, 6.232, 19.634], [2.202, 7.124, 23.271], [9.191, 5.875, 21.691], [7.453, 8.273, 23.698], [9.189, 0.624, 21.68], [0.451, 8.27, 23.694], [3.945, 10.034, 19.892], [0.451, 4.462, 22.168], [7.487, 9.934, 20.039], [9.284, 9.926, 18.141], [7.401, 2.025, 19.803], [5.704, 8.594, 21.882], [7.477, 4.741, 19.995], [2.2, 5.874, 21.688], [3.992, 7.259, 19.529], [0.419, 8.662, 18.525], [7.448, 3.02, 23.696], [7.45, 9.711, 22.163], [9.198, 3.348, 21.879], [9.223, 6.041, 19.561], [9.2, 8.594, 21.879], [0.45, 9.71, 22.165], [7.445, 0.578, 23.637], [0.476, 4.718, 19.991], [7.595, 8.665, 18.332], [0.473, 9.991, 20.086], [9.197, 1.874, 23.265], [5.699, 3.348, 21.882], [2.233, 0.815, 19.511], [5.702, 5.877, 21.69], [2.279, 2.273, 18.008], [5.658, 4.8, 18.199], [0.612, 3.485, 18.316], [1.973, 10.031, 17.985], [3.952, 0.575, 23.636], [2.202, 3.345, 21.876], [0.451, 3.018, 23.689], [9.09, 0.809, 19.588], [5.698, 0.625, 21.678], [3.951, 8.269, 23.694], [9.233, 4.481, 18.044], [2.201, 8.595, 21.879], [9.264, 7.409, 18.04], [5.702, 7.124, 23.276], [7.637, 6.539, 15.598], [3.899, 3.496, 18.267], [5.699, 1.871, 23.266], [6.011, 10.084, 18.034], [7.475, 7.263, 19.847], [0.443, 0.577, 23.636], [5.64, 0.863, 19.592], [0.278, 1.969, 19.555], [2.218, 6.168, 19.532], [6.023, 7.314, 17.734], [9.968, 6.106, 13.231], [3.871, 4.738, 19.988], [7.448, 5.828, 23.653], [9.2, 7.125, 23.275], [3.948, 3.017, 23.696], [3.951, 4.461, 22.17], [2.198, 0.622, 21.683], [2.159, 4.795, 17.961], [3.951, 5.827, 23.645], [3.957, 6.786, 16.164], [6.384, 0.748, 12.314], [9.237, 1.91, 16.463], [1.858, 8.971, 11.932], [2.722, 2.31, 13.16], [2.02, 10.104, 14.392], [2.682, 5.291, 15.009], [9.421, 8.244, 14.64], [4.557, 10.185, 15.92], [1.594, 7.538, 14.036], [0.37, 4.47, 11.785], [6.72, 8.276, 13.911], [7.132, 4.028, 16.308], [5.646, 2.187, 17.822], [3.994, 2.045, 19.77], [5.166, 3.509, 12.946], [1.946, 7.462, 17.94], [9.028, 4.523, 15.123], [10.481, 2.497, 16.546], [7.606, 1.133, 12.742], [0.871, 1.506, 14.174], [3.971, 8.454, 13.536], [3.898, 8.693, 17.565], [6.295, 0.744, 15.98]]}, "run_times": ["melt and quench of 2 cells with the learned potential PET-MAD, 64 runs (167 atoms): 2,367 to 5,486 s each on 4 vCPUs (AMD EPYC, Intel Xeon).", "r²SCAN relaxation, 128 runs (167 atoms): 151 to 1,305 s each on 16 vCPUs (AMD EPYC, Intel Xeon).", "HSE06 single point, 4 runs (167 atoms): 779 to 1,494 s each on 16 vCPUs (AMD EPYC, Intel Xeon)."]}